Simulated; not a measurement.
{"formula": "Sr2Mg12Au7", "space_group": "P-6", "property": "plasma frequency and Fermi velocity", "method": {"name": "r²SCAN", "program": "The DFT code and BoltzTraP2 26.3.1", "known_error": "In our tests on 28 metals, its plasma frequencies missed the measured ones by 13% in the median and were mostly too high, most of all in the magnets Fe and FeSn, at 1.7 and 2.6 times the measured."}, "notes": ["BoltzTraP2 interpolated the bands from 3038 irreducible k-points. The sums over the Fermi surface are at 300 K, without spin–orbit coupling. The plasma frequency is Drude's, unscreened. All electrons are taken to have one mean free path λ, which isn't calculated. Correlations that make electrons heavier are left out."], "structure": {"cell": {"a": 11.094, "c": 4.256}, "sites": [["Sr", "1a", 0, 0, 0], ["Sr", "1d", "1/3", "2/3", 0.5], ["Mg", "3j", 0.1009, 0.3865, 0], ["Mg", "3j", 0.3898, 0.2119, 0], ["Mg", "3k", 0.0501, 0.7627, 0.5], ["Mg", "3k", 0.5427, 0.1145, 0.5], ["Au", "1e", "2/3", "1/3", 0], ["Au", "3j", 0.0736, 0.6177, 0], ["Au", "3k", 0.2552, 0.0417, 0.5]], "relaxed_in": "r²SCAN", "starting_structure": "a calculated one from the Alexandria database"}, "values": {"plasma_frequency_eV": 4.33, "rms_fermi_velocity_1e5_m_per_s": 6.02, "resistivity_times_mean_free_path_1e-16_ohm_m2": 17.3, "lowest_plasma_frequency_eV": 3.87, "highest_plasma_frequency_eV": 5.13, "resistivity_times_mean_free_path_along_best_axis_1e-16_ohm_m2": 12.3, "resistivity_times_mean_free_path_along_worst_axis_1e-16_ohm_m2": 21.6}, "ground_state": {"method": "r²SCAN", "program": "dft", "energy_above_hull_meV_per_atom": 0, "magnetic_order": "none"}, "notes_on_the_results": {"notes": ["The plasma frequency is 3.87 eV in the ab plane and 5.13 along c, with a root mean square of 4.33. On their own k-mesh, these sums have 0.43 states per eV and atom at the Fermi level.", "The resistivity times λ is 21.6 × 10⁻¹⁶ Ω m² in the ab plane and 12.3 along c, with a harmonic mean of 17.3."]}, "run_times": {"this_property": ["r²SCAN single point with band energies, 16 runs (21 atoms, 144 k-points): from 39 s (bands at 30 k-points) to 4.1 min (bands at 320 k-points) on 16 vCPUs, summing to 33 min.", "BoltzTraP2, band interpolation and Boltzmann transport, 6 runs (21 atoms): from 6 s (11 bands, 30 irreducible k-points) to 63 s (12 bands, 3,038 irreducible k-points) on 4 vCPUs (Intel Xeon), summing to 1.7 min.", "Together these used 8.8 vCPU-hours."]}}